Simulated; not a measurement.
{"material": "amorphous In₀.₇Ti₀.₃O₁.₂N₀.₃ on 4H-SiC", "family": "amorphous insulators on GaN and silicon carbide", "design": {"channel": "4H-SiC", "host": "In", "guest": "Ti", "share": 0.3, "nitrogen": 0.2}, "what": "one cell of amorphous In₀.₇Ti₀.₃O₁.₂N₀.₃", "formula": "In32Ti14N14O55", "method": "Quenched from the melt with the learned potential PET-MAD, which also gave the vibrations, and relaxed with its cell in r²SCAN (our DFT code). The gap with vibrations is from one snapshot, so its difference from the gap at rest is noisy. A gap is at Γ. It passes over one filled level for every 20 anions, and up to as many empty ones that are spread over fewer than ten atoms. The optical permittivity is from r²SCAN in VASP.", "check_against_measurements": {"summary": "Barriers for holes were compared with 18 photoemission values from three groups, mostly of simple oxides on GaN. A change of insulator within one group's values was 0.63 eV off, against 1.03 eV for predicting no change, but among the metal oxides alone it was hardly better than predicting no change. Barriers for electrons failed the same check (1.6 eV off, no better than no change), and oxynitrides, the interface's own dipole and the other properties are unchecked.", "properties": {"barrier for holes": {"bar": "missed, with an error in a change of 0.63 eV, where 0.5 was allowed and predicting no change gives 1.03", "least_change_taken_as_resolved": "0.65 eV"}}, "failed": {"barrier for electrons": "an error in a change of 1.63 eV, against a bar of 0.50 and 1.60 for predicting no change"}}, "known_limit": "Against 12 measured cases on GaN and SiC, ten of this method's conduction edges were within about 0.8 eV, as often high as low. MgO's was about 3 eV too low, and that of an oxide of Al and Ti 1.5 eV too high. So a change in the barrier for electrons between insulators was no better than predicting none.", "caveats": ["By our own rule, a cell is partly crystallised if its cations' strongest Bragg peak is over half a perfect crystal's. Glassy ones have 0.15 to 0.4 of it, and some lie between.", "The hybrid's gaps of these glasses can miss those of real films by about 2 eV either way. Silica's is 9.9 eV against a measured 8.9 (Afanas'ev and Stesmans, 2000), and MgO's barriers on GaN are 2.3 eV for holes and 0.1 for electrons, against a measured 1.2 and 2.8 (Supardan and colleagues, 2019)."], "quench_ps": 14.4, "partly_crystallised": false, "density_g_cm3": 5.57, "optical_permittivity_zz": 4.996, "gap_ev": {"r2scan": 1.814, "hse06": 2.645, "dielectric_dependent_pbe0": 2.965, "dielectric_dependent_pbe0_with_vibrations": 2.735}, "cations": {"In": {"anions_around": 4.969, "median_bond_angstrom": 2.165}, "Ti": {"anions_around": 5.143, "median_bond_angstrom": 1.941}}, "largest_force_left_ev_angstrom": 0.062, "structure_from_learned_potential": {"lattice_angstrom": [[11.744, 0.0, 0.0], [0.0, 11.744, 0.0], [0.0, 0.0, 11.744]], "sites_fractional": [["O", 0.9827, 0.7498, 0.9952], ["O", 0.6346, 0.4727, 0.6709], ["O", 0.7772, 0.6633, 0.2589], ["O", 0.4068, 0.5357, 0.618], ["In", 0.162, 0.263, 0.4457], ["O", 0.1625, 0.4743, 0.6487], ["O", 0.5843, 0.8341, 0.8457], ["In", 0.7382, 0.3378, 0.6158], ["Ti", 0.6633, 0.3013, 0.3144], ["In", 0.1849, 0.8567, 0.8038], ["N", 0.5395, 0.3679, 0.9002], ["In", 0.8464, 0.0146, 0.6291], ["In", 0.3633, 0.6594, 0.8512], ["O", 0.3255, 0.4729, 0.8353], ["In", 0.3818, 0.5239, 0.4306], ["O", 0.6212, 0.0657, 0.8281], ["In", 0.444, 0.9341, 0.7935], ["Ti", 0.6481, 0.4659, 0.8273], ["In", 0.1224, 0.6455, 0.0291], ["In", 0.3357, 0.0428, 0.3326], ["O", 0.7307, 0.3981, 0.2157], ["N", 0.7597, 0.1651, 0.6762], ["O", 0.3555, 0.594, 0.0283], ["O", 0.7022, 0.6517, 0.5309], ["In", 0.6421, 0.0266, 0.3794], ["In", 0.0996, 0.584, 0.5245], ["O", 0.8563, 0.8361, 0.5673], ["N", 0.7402, 0.3925, 0.438], ["O", 0.9241, 0.3677, 0.6104], ["N", 0.2558, 0.6611, 0.4665], ["O", 0.507, 0.4684, 0.1121], ["In", 0.4394, 0.242, 0.494], ["O", 0.4896, 0.1105, 0.3876], ["Ti", 0.0356, 0.0499, 0.8918], ["Ti", 0.2685, 0.1305, 0.6694], ["O", 0.1371, 0.9371, 0.9739], ["Ti", 0.4564, 0.6135, 0.1659], ["In", 0.4722, 0.2273, 0.8096], ["N", 0.5154, 0.6071, 0.3307], ["O", 0.2715, 0.2121, 0.2799], ["O", 0.0326, 0.1821, 0.3356], ["N", 0.5672, 0.7121, 0.0892], ["O", 0.3653, 0.8878, 0.9452], ["O", 0.603, 0.884, 0.2876], ["In", 0.1559, 0.3364, 0.9734], ["Ti", 0.6093, 0.0936, 0.6598], ["O", 0.9219, 0.6, 0.4559], ["O", 0.367, 0.7495, 0.2067], ["N", 0.8851, 0.885, 0.2345], ["N", 0.5411, 0.6166, 0.8308], ["Ti", 0.4086, 0.4477, 0.9723], ["Ti", 0.0229, 0.3007, 0.7128], ["In", 0.5617, 0.6365, 0.6456], ["Ti", 0.638, 0.6836, 0.9458], ["O", 0.7055, 0.5407, 0.9647], ["Ti", 0.3018, 0.4331, 0.6747], ["O", 0.3137, 0.3679, 0.5057], ["O", 0.3257, 0.3391, 0.0424], ["O", 0.7341, 0.1643, 0.3327], ["O", 0.6587, 0.9936, 0.5524], ["In", 0.9401, 0.7155, 0.3051], ["In", 0.12, 0.1555, 0.1879], ["O", 0.7153, 0.2107, 0.0083], ["In", 0.1444, 0.5011, 0.2471], ["O", 0.5619, 0.2458, 0.6218], ["O", 0.7988, 0.9357, 0.7892], ["N", 0.3333, 0.8808, 0.4086], ["O", 0.3215, 0.4858, 0.2587], ["O", 0.0726, 0.379, 0.8303], ["N", 0.4348, 0.0767, 0.6895], ["O", 0.345, 0.7947, 0.7292], ["O", 0.3225, 0.2742, 0.7219], ["O", 0.5546, 0.2498, 0.1755], ["In", 0.0061, 0.8967, 0.0983], ["In", 0.7905, 0.1934, 0.8526], ["In", 0.5644, 0.1214, 0.0606], ["In", 0.4883, 0.7807, 0.3742], ["N", 0.1341, 0.1623, 0.0111], ["O", 0.4774, 0.7663, 0.5553], ["In", 0.4005, 0.3292, 0.2172], ["Ti", 0.6887, 0.9308, 0.8973], ["O", 0.1924, 0.6939, 0.8766], ["In", 0.7254, 0.8124, 0.1672], ["O", 0.5123, 0.3528, 0.3688], ["In", 0.9018, 0.7874, 0.8435], ["O", 0.2828, 0.1313, 0.5045], ["O", 0.9695, 0.1722, 0.8055], ["O", 0.0139, 0.7041, 0.6309], ["In", 0.214, 0.777, 0.3132], ["Ti", 0.0343, 0.8604, 0.5618], ["O", 0.7687, 0.3661, 0.8125], ["In", 0.9153, 0.4107, 0.428], ["O", 0.1866, 0.871, 0.6102], ["N", 0.1004, 0.6767, 0.2131], ["Ti", 0.314, 0.7906, 0.5501], ["O", 0.921, 0.0185, 0.9813], ["O", 0.6252, 0.9578, 0.0554], ["O", 0.2119, 0.0484, 0.7891], ["O", 0.119, 0.9776, 0.2306], ["In", 0.6873, 0.5606, 0.3727], ["O", 0.1065, 0.4716, 0.0749], ["O", 0.0559, 0.8135, 0.4137], ["O", 0.8082, 0.6738, 0.7471], ["In", 0.2814, 0.0465, 0.0025], ["In", 0.4602, 0.8648, 0.0962], ["In", 0.9742, 0.0037, 0.3515], ["O", 0.3864, 0.0182, 0.1551], ["O", 0.0175, 0.9149, 0.7798], ["O", 0.4293, 0.1264, 0.9473], ["Ti", 0.8469, 0.688, 0.5966], ["O", 0.1284, 0.2253, 0.628], ["N", 0.0879, 0.4276, 0.4005], ["N", 0.9906, 0.0136, 0.5289], ["O", 0.7586, 0.7963, 0.9731], ["In", 0.6603, 0.377, 0.0579]]}, "structure_after_r2scan": {"lattice_angstrom": [[11.899, -0.054, -0.054], [-0.054, 11.842, -0.044], [-0.054, -0.044, 11.469]], "sites_fractional": [["O", 0.9828, 0.7471, 0.9896], ["O", 0.6361, 0.4759, 0.6676], ["O", 0.7773, 0.6658, 0.2581], ["O", 0.4068, 0.5357, 0.621], ["In", 0.162, 0.2667, 0.4438], ["O", 0.1677, 0.4815, 0.6485], ["O", 0.5867, 0.8325, 0.8367], ["In", 0.7372, 0.3366, 0.6173], ["Ti", 0.6622, 0.3055, 0.3184], ["In", 0.1859, 0.8531, 0.8088], ["N", 0.541, 0.3709, 0.9007], ["In", 0.84, 0.0139, 0.627], ["In", 0.3622, 0.653, 0.8457], ["O", 0.3252, 0.4685, 0.8356], ["In", 0.3789, 0.5292, 0.4321], ["O", 0.62, 0.0625, 0.8277], ["In", 0.4453, 0.9286, 0.7857], ["Ti", 0.6489, 0.4681, 0.8263], ["In", 0.1164, 0.6403, 0.0241], ["In", 0.3337, 0.0433, 0.3349], ["O", 0.7275, 0.4051, 0.2173], ["N", 0.7548, 0.1637, 0.674], ["O", 0.3584, 0.5932, 0.027], ["O", 0.6999, 0.6559, 0.5255], ["In", 0.6374, 0.0312, 0.3774], ["In", 0.0979, 0.5901, 0.5289], ["O", 0.8552, 0.8356, 0.5684], ["N", 0.7416, 0.3964, 0.4398], ["O", 0.9233, 0.3605, 0.6099], ["N", 0.2529, 0.6627, 0.4667], ["O", 0.5076, 0.4716, 0.115], ["In", 0.438, 0.2441, 0.4975], ["O", 0.4872, 0.1113, 0.3915], ["Ti", 0.0399, 0.0489, 0.8914], ["Ti", 0.2711, 0.1269, 0.6687], ["O", 0.1423, 0.9342, 0.9765], ["Ti", 0.4583, 0.6165, 0.1657], ["In", 0.4733, 0.2304, 0.8081], ["N", 0.514, 0.6092, 0.3331], ["O", 0.271, 0.2127, 0.2782], ["O", 0.0342, 0.1783, 0.3353], ["N", 0.5667, 0.7155, 0.0887], ["O", 0.3679, 0.891, 0.9427], ["O", 0.6032, 0.8855, 0.2868], ["In", 0.1615, 0.3345, 0.9709], ["Ti", 0.6062, 0.0919, 0.6602], ["O", 0.921, 0.6008, 0.4586], ["O", 0.3668, 0.7487, 0.2056], ["N", 0.8894, 0.8833, 0.2342], ["N", 0.5389, 0.6159, 0.831], ["Ti", 0.4109, 0.4486, 0.9742], ["Ti", 0.0205, 0.2904, 0.7113], ["In", 0.5632, 0.6381, 0.6442], ["Ti", 0.6386, 0.684, 0.9449], ["O", 0.7049, 0.5441, 0.9658], ["Ti", 0.3012, 0.4315, 0.6719], ["O", 0.3134, 0.368, 0.5033], ["O", 0.3281, 0.3392, 0.0418], ["O", 0.7286, 0.1686, 0.3333], ["O", 0.6562, 0.9905, 0.5522], ["In", 0.9404, 0.7156, 0.3049], ["In", 0.1211, 0.1524, 0.1856], ["O", 0.7159, 0.2092, 0.0117], ["In", 0.145, 0.5027, 0.2484], ["O", 0.56, 0.2474, 0.6297], ["O", 0.8021, 0.9402, 0.7939], ["N", 0.335, 0.8814, 0.4086], ["O", 0.3196, 0.4839, 0.2598], ["O", 0.0749, 0.3738, 0.8257], ["N", 0.4333, 0.0739, 0.6846], ["O", 0.3423, 0.7911, 0.7288], ["O", 0.3242, 0.2712, 0.7193], ["O", 0.5533, 0.2545, 0.174], ["In", 0.0119, 0.8907, 0.0984], ["In", 0.7894, 0.1939, 0.8535], ["In", 0.5647, 0.1211, 0.0628], ["In", 0.4891, 0.7832, 0.3749], ["N", 0.1402, 0.1606, 0.0062], ["O", 0.4754, 0.7662, 0.5578], ["In", 0.4002, 0.3298, 0.2195], ["Ti", 0.6867, 0.9296, 0.8968], ["O", 0.194, 0.6891, 0.8745], ["In", 0.7281, 0.8154, 0.1691], ["O", 0.5146, 0.3529, 0.3726], ["In", 0.9007, 0.7902, 0.8381], ["O", 0.2803, 0.1318, 0.5014], ["O", 0.9658, 0.1676, 0.807], ["O", 0.0093, 0.7065, 0.6393], ["In", 0.2132, 0.7799, 0.3112], ["Ti", 0.0332, 0.8606, 0.57], ["O", 0.766, 0.3662, 0.8148], ["In", 0.915, 0.4133, 0.4291], ["O", 0.187, 0.8696, 0.611], ["N", 0.0989, 0.6766, 0.211], ["Ti", 0.3125, 0.7912, 0.5496], ["O", 0.9326, 0.0177, 0.9874], ["O", 0.6249, 0.9593, 0.0546], ["O", 0.2129, 0.0469, 0.7911], ["O", 0.1243, 0.9763, 0.2345], ["In", 0.6845, 0.559, 0.366], ["O", 0.1085, 0.4687, 0.0722], ["O", 0.056, 0.811, 0.4185], ["O", 0.8004, 0.6748, 0.7472], ["In", 0.2858, 0.0476, 0.9984], ["In", 0.461, 0.8655, 0.0976], ["In", 0.9791, 1.0, 0.3538], ["O", 0.3911, 0.0192, 0.1559], ["O", 0.0209, 0.913, 0.7775], ["O", 0.4311, 0.1312, 0.9473], ["Ti", 0.8419, 0.6886, 0.5944], ["O", 0.1297, 0.2243, 0.6268], ["N", 0.0856, 0.429, 0.4022], ["N", 0.9878, 0.0101, 0.5346], ["O", 0.7575, 0.7991, 0.9744], ["In", 0.6579, 0.3756, 0.0571]]}, "run_times": ["r²SCAN and HSE06 on the channel's crystal in our DFT code (8 atoms): 8 s on 16 vCPUs (Intel Xeon).", "melt, quench and vibrations of the glass with PET-MAD, 6 runs (115 atoms): 1,925 to 2,757 s each on 4 vCPUs (AMD EPYC).", "r²SCAN relaxation of the glass in our DFT code, 6 runs (115 atoms): 213 to 1,446 s each on 16 vCPUs (AMD EPYC, Intel Xeon).", "levels of the glass in our DFT code, once with HSE06 and twice with dielectric-dependent PBE0, 6 runs (115 atoms): 606 to 698 s each on 16 vCPUs (Intel Xeon).", "melt and quench of the insulator on the channel with PET-MAD, 10 runs (289 atoms): 1,026 to 1,670 s each on 16 vCPUs (AMD EPYC).", "r²SCAN relaxation of the stack in our DFT code, 10 runs (385 atoms): 183 to 793 s each on 16 vCPUs (AMD EPYC, Intel Xeon)."]}